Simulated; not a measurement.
{"formula": "Y2Pd3ZnAl4", "space_group": "P-4m2", "property": "optical response and colour of a metal", "method": {"name": "r²SCAN", "program": "dft", "known_error": "In our tests on 21 metals, its reflectance near 633 nm missed the measured one by 4 percentage points in the median, but by 19 to 28 in copper, TiN and AuAl₂, and in an earlier test by 38 in VN."}, "notes": ["The spectrum is that of independent particles, without local fields or spin–orbit coupling. The free electrons' damping isn't calculated, but taken as 0.1 eV. The transitions between bands are smeared by 0.1 eV, and their lifetimes, which would smooth peaks and dips, are left out.", "A reflectance is a flat surface's at normal incidence, and the colour is that of its mirror reflection in daylight. They and ε are means over polarisations. The film is free-standing and has that mean ε, and the sunlight is AM1.5G. The sphere is far smaller than the wavelength, and a value for a range is a mean over photon energy.", "The lowest plasmon is taken as the first energy at which ε₁ rises through zero with an ε₂ under 2, or under 5 if that zero is sharp. The strongest peak of energy loss can lie far higher. Over 8 eV ε₁ often grazes zero, so the plasmon can be many eV wide, and another zero could have counted. Its energy hasn't been tested against measurement."], "values": {"unscreened_plasma_energy_of_free_electrons_eV": 5.1, "least_unscreened_plasma_energy_over_polarisations_eV": 3.63, "polarisation_of_plasmon_and_onset": "across c", "lowest_plasmon_eV": 14.16, "interband_onset_eV": null, "reflectance_percent": {"450 nm": 40, "550 nm": 62, "633 nm": 71, "650 nm": 72}, "permittivity_at_633_nm": {"ε1": -10, "ε2": 8.7}, "interband_ε2": {"0.5 eV": 86, "0.75 eV": 49, "1 eV": 31, "1.25 eV": 22, "1.5 eV": 18, "2 eV": 8.1, "3 eV": 6.2, "5 eV": 7.3}, "plasmonic_quality_−ε1/ε2_at_633_nm": 1.2, "colour_CIELAB": {"L*": 83, "a*": 0, "b*": 20, "C*": 20}, "sunlight_absorbed_by_an_opaque_piece_percent": 31, "daylight_through_a_10_nm_film_percent": 45, "width_of_hyperbolic_range_eV": 0.0, "absorption_of_a_small_sphere_in_water_um2_per_um3": {"400 to 700 nm": 32, "700 to 1350 nm": 3.9}, "mean_interband_ε2_from_800_to_2500_nm": 36}, "structure": {"cell": {"a": 4.179, "c": 10.547}, "sites": [["Y", "2g", 0, 0.5, 0.249], ["Pd", "1a", 0, 0, 0], ["Pd", "2g", 0, 0.5, 0.633], ["Zn", "1b", 0.5, 0.5, 0], ["Al", "1c", 0.5, 0.5, 0.5], ["Al", "1d", 0, 0, 0.5], ["Al", "2g", 0, 0.5, 0.8656]], "relaxed_in": "r²SCAN", "starting_structure": "a calculated one from the Alexandria database"}, "ground_state": {"method": "r²SCAN", "program": "dft", "energy_above_hull_meV_per_atom": 58, "magnetic_order": "none"}, "notes_on_the_results": {"notes": ["The free electrons' plasma energy is 5.10 eV (5.7 across c and 3.6 along c). The plasmon is given for light polarised across c, where the crystal conducts best. That polarisation's ε₁ first rises through zero at 3.17 eV, but with an ε₂ of 5.5 that is too damped to count as a plasmon. The lowest zero that is sharp, or has little loss, is the plasmon at 14.16 eV.", "Up to 8 eV, the mean ε₂ of the transitions between bands has a local peak of 9.8 at 4.0 eV. For light polarised across c, the ε₂ of the transitions between bands is already over 1 at 0.3 eV, the lowest energy that is looked at, so no onset is given. A clear window, in which it stays under 1 just above the plasmon, is looked for only where the plasmon lies under 5 eV.", "Between 0.5 and 5 eV, a small sphere of it in water absorbs with its most prominent peak at 2.49 eV, where its cross-section for each volume is 44 μm² per μm³ and ε is −2.6 + 4.5i for the polarisation that absorbs most. By 5 eV that cross-section has risen further, to 68. The sphere's plasmon needs ε₁ near −3.5 and a small ε₂.", "From 2.64 eV to 3.16 eV, ε₁ is negative for one polarisation and positive for another, and that is the widest of several such stretches. But to count as hyperbolic it has to be larger in size than ε₂ in both, and no such range is 0.05 eV wide. Within that stretch it comes nearest at 3.00 eV, where ε is −1.5 + 5.8i across c and 1.9 + 7.3i along c."]}, "run_times": {"this_property": ["r²SCAN single point with independent-particle optics (10 atoms, 324 k-points, 162-point k-mesh for the optics, 133 bands, k·p interpolation between the k-points): 2.0 min on 4 vCPUs (AMD EPYC)."]}}